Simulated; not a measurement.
{"formula": "AcC2", "space_group": "I4/mmm", "property": "optical response and colour of a metal", "method": {"name": "r²SCAN", "program": "dft", "known_error": "In our tests on 21 metals, its reflectance near 633 nm missed the measured one by 4 percentage points in the median, but by 19 to 28 in copper, TiN and AuAl₂, and in an earlier test by 38 in VN."}, "notes": ["The spectrum is that of independent particles, without local fields or spin–orbit coupling. The free electrons' damping isn't calculated, but taken as 0.1 eV. The transitions between bands are smeared by 0.1 eV, and their lifetimes, which would smooth peaks and dips, are left out.", "A reflectance is a flat surface's at normal incidence, and the colour is that of its mirror reflection in daylight. They and ε are means over polarisations. The film is free-standing and has that mean ε, and the sunlight is AM1.5G. The sphere is far smaller than the wavelength, and a value for a range is a mean over photon energy.", "The lowest plasmon is taken as the first energy at which ε₁ rises through zero with an ε₂ under 2, or under 5 if that zero is sharp. The strongest peak of energy loss can lie far higher."], "caution": "The crystal's structure or ground state is in some doubt; see the notes after the results.", "values": {"unscreened_plasma_energy_of_free_electrons_eV": 5.68, "least_unscreened_plasma_energy_over_polarisations_eV": 5.2, "polarisation_of_plasmon_and_onset": "along c", "lowest_plasmon_eV": 3.1, "interband_onset_eV": null, "width_of_clear_window_above_plasmon_eV": 1.08, "reflectance_percent": {"450 nm": 37, "550 nm": 81, "633 nm": 87, "650 nm": 87}, "permittivity_at_633_nm": {"ε1": -5.2, "ε2": 0.92}, "interband_ε2": {"0.5 eV": 9.8, "0.75 eV": 5.1, "1 eV": 2.0, "1.25 eV": 1.2, "1.5 eV": 0.78, "2 eV": 0.47, "3 eV": 0.19, "5 eV": 1.4}, "plasmonic_quality_−ε1/ε2_at_633_nm": 5.6, "colour_CIELAB": {"L*": 92, "a*": -8, "b*": 34, "C*": 35}, "sunlight_absorbed_by_an_opaque_piece_percent": 21, "daylight_through_a_10_nm_film_percent": 88, "width_of_hyperbolic_range_eV": 0.2, "absorption_of_a_small_sphere_in_water_um2_per_um3": {"400 to 700 nm": 66, "700 to 1350 nm": 5.0}, "mean_interband_ε2_from_800_to_2500_nm": 3.3}, "structure": {"cell": {"a": 4.098, "c": 6.8}, "sites": [["Ac", "2a", 0, 0, 0], ["C", "4e", 0, 0, 0.4052]], "relaxed_in": "r²SCAN", "starting_structure": "a calculated one, made by putting other elements into a structure from the Materials Project or the Crystallography Open Database and relaxing it with the learned potential PET-OMat"}, "ground_state": {"method": "r²SCAN", "program": "dft", "energy_above_hull_meV_per_atom": 7, "magnetic_order": "none"}, "notes_on_the_results": {"notes": ["The free electrons' plasma energy is 5.68 eV (5.2 across c and 6.5 along c). The plasmon is given for light polarised along c, where the crystal conducts best. With the transitions between bands, the lowest plasmon lies at 3.10 eV, where that polarisation's ε₁ rises through zero and ε₂, with the free electrons' part, is 0.27. By axis, the lowest plasmons are: 2.72 eV across c and 3.10 eV along c.", "For light polarised along c, the ε₂ of the transitions between bands is already over 1 at 0.3 eV, the lowest energy that is looked at, so no onset is given. But it falls under 1 higher up. Counting only energies below 5 eV, it stays there longest from 0.56 eV, and that stretch ends at 4.18 eV. It stays under 1 from the plasmon up to 4.18 eV, which is a clear window of 1.08 eV.", "At 633 nm, depending on the polarisation, it reflects 84% across c and 93% along c, a contrast of 9 points.", "Between 0.5 and 5 eV, a small sphere of it in water absorbs with its most prominent peak at 2.39 eV, where its cross-section for each volume is 185 μm² per μm³ and ε is −3.5 + 0.51i for the polarisation that absorbs most. The sphere's plasmon needs ε₁ near −3.5 and a small ε₂.", "From 2.82 eV to 3.02 eV the crystal is hyperbolic: ε₁ is negative for one polarisation and positive for another, and in both larger in size than ε₂. The loss matters least at 2.93 eV, where ε is 0.69 + 0.33i across c and −0.65 + 0.31i along c. Its lower end is set by the positive ε₁, and just beyond it ε is 0.31 + 0.34i across c. Its upper end is set by the negative ε₁, and just beyond it ε is −0.26 + 0.28i along c.", "The remaining notes are on the crystal's structure and ground state.", "The crystal lies 7 meV per atom above another structure of this formula, one from our own calculations in space group Immm."]}, "run_times": {"this_property": ["r²SCAN single point with independent-particle optics (3 atoms, 1,024 k-points, 30 empty bands, k·p interpolation between the k-points): 1.7 min on 4 vCPUs (AMD EPYC)."]}}